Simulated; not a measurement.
{"formula": "K2PdBr4F2", "space_group": "C2/m", "property": "Bader charges", "method": {"name": "r²SCAN+rVV10, with Bader's analysis of the density", "program": "our DFT code", "known_error": "In our tests on over 100 crystals, our DFT code's and VASP's mean charges of an element differed by 0.01 e in the median, and by about 0.3 e at most, in perchlorates, where our DFT code's match a calculation with all the electrons."}, "notes": ["A Bader charge is not an oxidation state: in a salt it's usually smaller, and in an alloy it also counts how the atoms share the space.", "Our own script averages the atoms' charges, and gives any maximum of the density on a bond between two like atoms of a non-metal or metalloid to those atoms."], "caution": "The crystal's structure or ground state is in some doubt; see the notes after the results.", "structure": {"cell": {"a": 11.47, "b": 7.066, "c": 7.037, "beta": 127.31}, "sites": [["K", "4i", 0.2504, 0, 0.8117], ["Pd", "2a", 0, 0, 0], ["Br", "8j", 0.036, 0.2464, 0.2799], ["F", "4i", 0.208, 0, 0.1438]], "relaxed_in": "r²SCAN+rVV10", "starting_structure": "a calculated one, made by putting other elements into a structure from the Materials Project or the Crystallography Open Database and relaxing it with the learned potential PET-OMat"}, "values": {"mean_charges_e": {"K": 0.87, "Pd": 1.1, "Br": -0.39, "F": -0.64}, "mean_basin_volumes_Å3": {"K": 20.8, "Pd": 12.8, "Br": 34.5, "F": 17.0}}, "ground_state": {"method": "r²SCAN+rVV10", "program": "our DFT code", "energy_above_hull_meV_per_atom": 49, "magnetic_order": "none"}, "repeats": [{"of": "Bader's analysis", "report": ["The program critic2 divided VASP's r²SCAN+rVV10 density of our DFT code's structure among the atoms by Bader's method.", "Bader charges, in e, as each element's mean: K +0.87, Pd +1.09, Br −0.38 and F −0.64."]}], "notes_on_the_results": {"notes": ["The remaining notes are on the crystal's structure and ground state.", "In our tests on compounds of Rh, Ir, Pd, Pt or Au with oxygen or a halogen, so narrow a gap in r²SCAN+rVV10 was typically 45 to 65% narrower than HSE06's, which may itself be too wide."]}, "run_times": {"this_property": ["Our DFT code, r²SCAN+rVV10 single point with Bader charges (9 atoms, 192 k-points): 11 s on 16 vCPUs (Intel Xeon)."]}}